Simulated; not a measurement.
{"material": "amorphous SiO₂/largely crystalline HfO₂ with an oxide layer of 75% Y and 25% Ta", "family": "dipole layers between amorphous silica and largely crystalline hafnia", "design": {"dopant": "Y", "codopant": "Ta", "share": 25}, "added_cations_1e14_per_cm2": {"Ta": 1.81, "Y": 5.44}, "method": "Learned potentials made this structure. NEP89 quenched the two films, and PET-MAD relaxed them, and then, with every mass set to 25 u, melted the middle of the stack at 5000 K, held it at 3200 K for 4.5 ps, cooled it to 1400 K in 9 ps and then to 100 K, and relaxed it. r²SCAN at 500 eV (PAW, Γ point, dipole correction) then relaxed it for up to 12 steps, towards 0.12 eV/Å. Atoms tagged 0 stayed where the potentials put them, and those tagged 2 moved as one body. The undoped stacks' and crystalline oxides' values were calculated beforehand in the DFT code, with the same PAW files. A threshold shift is the vacuum step of a blank, which is the same stack with a layer of HfO₂, less this stack's.", "check_against_measurements": "This method missed its check: for six elements, differences between mean shifts were 0.32 V off, where 0.25 was allowed and predicting no change gives 0.44. That supports a large change's direction, and not its size. The other quantities are unchecked. Measured with Y alone, in other stacks: −0.14 V for 0.1 nm of its oxide, and −0.22 V for 0.7 nm (Zheng et al., IEEE Transactions on Electron Devices, 2022).", "limits": "There is no silicon channel, gate metal or fixed charge, and the layer was put at the interface by hand. The potentials have no explicit long-range electrostatics. PET-MAD's energies favour large dipoles more than r²SCAN's do, so it probably exaggerates differences between layers. The slab's free faces can set its gap. The melt's height is fixed by an assumed volume for each oxide, which the added thickness mostly repeats.", "note": "This is one small glass. Its step scatters from glass to glass by 0.6 to 1.2 V, depending on the layer, so only the mean of many is a prediction. A state's shares are as the DFT code divides it among the atoms, and another division would give other shares.", "zero_of_the_shifts": "The blank only adds HfO₂ to HfO₂, which should shift nothing, yet its vacuum step lies 0.26 ± 0.05 V from that of the stack with no layer, for an unknown cause. So the zero of these shifts is unsure by about that much, and those from the blank were mostly more negative than the measured ones. This layer's mean shift is negative from the blank and positive from the stack with no layer, so the calculation doesn't show which way it moves a threshold.", "threshold_shift_of_all_cells_V": {"mean": -0.205, "standard_error": 0.072, "cells": 128, "mean_from_the_stack_with_no_layer": 0.06}, "r2SCAN": {"vacuum_step_hafnia_less_silica_eV": -1.502, "slab_gap_eV": 3.645, "highest_filled_state_shares": {"O": 0.96, "Si": 0.03, "Hf": 0.0, "Y": 0.01, "Ta": 0.0}, "lowest_empty_state_shares": {"O": 0.35, "Si": 0.01, "Hf": 0.12, "Y": 0.03, "Ta": 0.49}, "threshold_shift_V": 0.495, "largest_force_left_eV_per_angstrom": 0.088, "dopants": {"Ta": {"effective_coordination_number": 5.0, "oxygen_bond_angstrom": 1.941, "share_of_its_oxygens_on_Si": 0.36, "share_of_its_oxygens_on_Hf": 0.55}, "Y": {"effective_coordination_number": 5.55, "oxygen_bond_angstrom": 2.267, "share_of_its_oxygens_on_Si": 0.35, "share_of_its_oxygens_on_Hf": 0.62}}, "Si_O_Si_bridges": 42, "oxygens_on_one_Si": 11, "O_O_bonds": 0}, "structure_from_the_learned_potentials": {"cell_angstrom": [10.5, 10.5, 29.0], "elements": "O Si O Si O O O O O O Si O Si O O O O Si O Si O O O Si O O Si O O O O Si Si Si O O Si O Si O O O O O O O Si Si Si O Si O Si Si O Si O O O O Si O Si Si O O O O O O Si O O Hf O O Hf Hf Hf Hf O Hf O O Hf O Hf Hf Hf Hf O Hf O O O Hf O O Hf Hf O O O O O O O O O O O Hf Hf O O O O O Hf O Hf Hf O Hf Hf O O O Hf O O O O O O O Hf O O O O O O O O O O Y O O Ta O O O O Y Y O O Y Y O Y Ta O O", "tags": "0111001110100100101001000110011000001110001100011101000001111011111110112112122221121222211112211221122221221212112122212112111222211211111212111111111111111111111111", "positions_angstrom": [[3.092, 1.121, 7.511], [0.586, 9.368, 10.378], [5.263, 5.392, 9.744], [6.322, 9.413, 11.081], [2.183, 6.984, 5.72], [3.866, 6.94, 7.76], [1.828, 2.233, 9.535], [10.051, 8.473, 9.468], [2.78, 1.254, 11.828], [9.058, 6.115, 8.429], [4.23, 0.793, 12.498], [5.565, 9.463, 7.353], [1.804, 0.98, 8.476], [0.101, 6.181, 10.582], [3.583, 2.873, 5.697], [0.832, 9.074, 6.358], [6.224, 2.195, 9.689], [8.568, 6.41, 6.919], [1.667, 10.158, 9.451], [7.041, 9.083, 7.914], [3.903, 4.361, 7.994], [10.205, 7.031, 13.156], [1.005, 6.893, 8.031], [4.42, 4.039, 6.48], [9.868, 6.897, 6.029], [5.808, 8.04, 11.775], [8.986, 0.192, 12.318], [9.535, 0.22, 5.35], [8.294, 2.97, 7.98], [10.258, 2.723, 14.257], [4.898, 2.187, 13.023], [8.001, 0.454, 5.883], [0.483, 0.132, 6.085], [3.167, 1.306, 5.906], [6.786, 10.088, 5.145], [8.024, 4.979, 6.296], [3.14, 5.45, 11.505], [6.622, 3.847, 13.523], [7.862, 4.9, 13.59], [7.524, 7.674, 7.161], [7.779, 2.079, 5.704], [0.487, 0.898, 7.532], [6.81, 9.102, 9.541], [7.118, 6.256, 13.107], [7.997, 10.326, 7.412], [5.934, 3.531, 6.686], [3.774, 6.914, 6.116], [7.52, 3.007, 9.379], [2.1, 2.539, 11.1], [5.12, 0.002, 11.367], [7.532, 3.424, 6.628], [4.599, 5.698, 12.238], [3.947, 5.738, 8.867], [5.308, 9.598, 5.756], [4.627, 8.132, 5.404], [0.841, 7.464, 6.508], [4.285, 0.281, 5.338], [7.787, 4.07, 10.472], [8.844, 1.822, 12.202], [10.222, 10.388, 11.299], [9.849, 3.003, 12.693], [4.343, 5.45, 5.652], [10.305, 6.873, 9.156], [5.603, 6.904, 12.908], [9.094, 4.422, 12.643], [1.972, 5.983, 12.462], [3.165, 3.798, 11.303], [2.835, 6.048, 10.028], [1.31, 8.337, 11.405], [1.712, 0.873, 5.274], [0.699, 6.901, 11.94], [0.114, 4.754, 16.721], [3.751, 3.153, 21.848], [6.038, 8.426, 17.697], [5.649, 2.919, 18.775], [8.952, 8.4, 23.803], [8.488, 9.765, 15.78], [10.249, 3.149, 23.431], [2.337, 8.401, 22.33], [5.001, 3.149, 23.432], [6.472, 10.149, 22.04], [3.942, 3.286, 19.736], [4.894, 7.289, 14.261], [9.001, 6.648, 21.845], [9.051, 10.0, 19.607], [8.951, 1.402, 23.802], [10.248, 6.648, 23.43], [10.25, 10.148, 23.432], [7.586, 1.399, 22.327], [1.247, 4.702, 18.451], [2.605, 8.342, 20.213], [1.66, 1.407, 18.144], [5.027, 5.075, 19.818], [9.001, 10.148, 21.845], [3.703, 8.402, 23.806], [6.365, 4.917, 18.258], [10.46, 9.831, 16.282], [3.702, 4.906, 23.807], [2.336, 4.902, 22.331], [3.752, 6.645, 19.6], [5.072, 8.208, 19.498], [0.893, 4.899, 23.853], [3.702, 1.402, 23.805], [8.952, 4.901, 23.804], [1.224, 6.651, 22.042], [4.222, 8.578, 16.67], [9.002, 3.149, 21.844], [6.145, 8.398, 23.851], [8.483, 7.871, 15.749], [6.474, 3.149, 22.042], [0.335, 2.106, 16.658], [5.0, 10.148, 23.432], [4.317, 10.344, 15.712], [7.985, 9.889, 17.892], [6.144, 1.399, 23.854], [7.431, 6.718, 18.196], [1.223, 3.149, 22.044], [1.223, 10.151, 22.043], [7.587, 4.899, 22.327], [2.555, 0.79, 16.137], [2.336, 1.4, 22.331], [8.773, 6.739, 19.697], [7.802, 8.449, 20.295], [7.586, 8.4, 22.328], [3.899, 9.941, 19.736], [2.521, 4.855, 20.21], [0.244, 0.216, 18.955], [3.751, 10.15, 21.847], [5.0, 6.648, 23.431], [6.472, 6.649, 22.04], [3.752, 6.652, 21.847], [10.163, 5.226, 19.553], [1.527, 7.42, 15.844], [0.894, 8.4, 23.855], [2.972, 1.425, 20.066], [2.322, 6.442, 18.148], [9.109, 3.285, 19.741], [8.147, 1.43, 19.977], [3.805, 4.392, 14.978], [0.894, 1.398, 23.855], [10.047, 8.12, 19.061], [6.144, 4.898, 23.853], [5.356, 10.409, 18.396], [2.64, 10.112, 18.274], [9.348, 10.327, 13.861], [6.372, 9.826, 15.986], [8.574, 4.806, 15.066], [10.121, 6.617, 15.234], [5.147, 1.708, 15.904], [0.455, 2.857, 19.182], [9.386, 3.224, 16.135], [6.175, 4.113, 16.322], [5.007, 6.363, 17.624], [2.752, 3.27, 18.087], [0.723, 2.968, 11.832], [3.569, 6.573, 15.842], [6.751, 1.424, 17.614], [7.704, 4.831, 20.125], [8.325, 3.469, 17.832], [5.699, 3.802, 11.236], [1.225, 8.567, 17.76], [7.629, 9.974, 11.864], [0.794, 0.74, 14.932], [5.259, 3.324, 14.9], [3.89, 10.343, 13.775], [8.292, 1.65, 15.938]]}, "structure_after_r2SCAN": {"cell_angstrom": [10.5, 10.5, 29.0], "elements": "O Si O Si O O O O O O Si O Si O O O O Si O Si O O O Si O O Si O O O O Si Si Si O O Si O Si O O O O O O O Si Si Si O Si O Si Si O Si O O O O Si O Si Si O O O O O O Si O O Hf O O Hf Hf Hf Hf O Hf O O Hf O Hf Hf Hf Hf O Hf O O O Hf O O Hf Hf O O O O O O O O O O O Hf Hf O O O O O Hf O Hf Hf O Hf Hf O O O Hf O O O O O O O Hf O O O O O O O O O O Y O O Ta O O O O Y Y O O Y Y O Y Ta O O", "tags": "0111001110100100101001000110011000001110001100011101000001111011111110112112122221121222211112211221122221221212112122212112111222211211111212111111111111111111111111", "positions_angstrom": [[3.092, 1.121, 7.511], [0.543, 9.408, 10.281], [5.276, 5.443, 9.714], [6.254, 9.555, 11.01], [2.183, 6.984, 5.72], [3.866, 6.94, 7.76], [1.939, 2.227, 9.512], [10.029, 8.485, 9.39], [2.714, 1.37, 11.962], [9.058, 6.115, 8.429], [4.24, 0.89, 12.512], [5.565, 9.463, 7.353], [1.804, 0.98, 8.476], [0.116, 6.236, 10.572], [3.583, 2.873, 5.697], [0.832, 9.074, 6.358], [6.302, 2.17, 9.75], [8.568, 6.41, 6.919], [1.701, 10.14, 9.411], [7.041, 9.083, 7.914], [3.903, 4.361, 7.994], [10.156, 7.118, 13.114], [1.005, 6.893, 8.031], [4.42, 4.039, 6.48], [9.868, 6.897, 6.029], [5.734, 8.179, 11.665], [8.952, 0.373, 12.07], [9.535, 0.22, 5.35], [8.294, 2.97, 7.98], [10.333, 2.855, 13.958], [4.968, 2.294, 12.922], [8.001, 0.454, 5.883], [0.483, 0.132, 6.085], [3.167, 1.306, 5.906], [6.786, 10.088, 5.145], [8.024, 4.979, 6.296], [3.14, 5.526, 11.491], [6.73, 4.004, 13.335], [7.964, 5.085, 13.353], [7.524, 7.674, 7.161], [7.779, 2.079, 5.704], [0.487, 0.898, 7.532], [6.804, 9.17, 9.52], [7.206, 6.394, 12.798], [7.997, 10.326, 7.412], [5.934, 3.531, 6.686], [3.774, 6.914, 6.116], [7.554, 3.023, 9.387], [2.142, 2.612, 11.061], [5.027, 0.116, 11.298], [7.532, 3.424, 6.628], [4.607, 5.812, 12.172], [3.947, 5.738, 8.867], [5.308, 9.598, 5.756], [4.627, 8.132, 5.404], [0.841, 7.464, 6.508], [4.285, 0.281, 5.338], [7.752, 4.216, 10.348], [8.82, 2.0, 11.922], [10.132, 10.531, 11.009], [9.856, 3.153, 12.426], [4.343, 5.45, 5.652], [10.299, 6.882, 9.136], [5.675, 7.002, 12.753], [9.159, 4.584, 12.387], [1.976, 6.092, 12.441], [3.192, 3.868, 11.294], [2.825, 6.073, 10.003], [1.222, 8.45, 11.405], [1.712, 0.873, 5.274], [0.678, 6.982, 11.923], [0.292, 4.916, 16.409], [4.068, 3.356, 21.447], [6.308, 8.503, 17.21], [5.9, 3.08, 18.503], [9.269, 8.602, 23.401], [8.621, 10.012, 15.462], [10.565, 3.351, 23.03], [2.654, 8.604, 21.929], [5.317, 3.352, 23.031], [6.789, 10.352, 21.639], [4.172, 3.47, 19.36], [5.135, 7.344, 14.18], [9.318, 6.851, 21.444], [9.382, 10.188, 19.207], [9.268, 1.604, 23.401], [10.565, 6.851, 23.029], [10.567, 10.35, 23.03], [7.902, 1.602, 21.926], [1.494, 4.908, 18.09], [2.879, 8.586, 19.742], [1.889, 1.646, 17.708], [5.29, 5.243, 19.51], [9.317, 10.35, 21.444], [4.02, 8.604, 23.405], [6.621, 5.065, 17.958], [10.653, 9.927, 15.844], [4.019, 5.108, 23.405], [2.653, 5.105, 21.93], [4.08, 6.835, 19.197], [5.383, 8.404, 19.11], [1.21, 5.102, 23.452], [4.019, 1.605, 23.404], [9.269, 5.103, 23.402], [1.54, 6.854, 21.64], [4.427, 8.653, 16.403], [9.319, 3.352, 21.443], [6.462, 8.601, 23.449], [8.369, 8.114, 15.619], [6.791, 3.351, 21.641], [0.406, 2.219, 16.349], [5.317, 10.351, 23.03], [4.397, 10.583, 15.797], [8.312, 10.224, 17.542], [6.461, 1.601, 23.452], [7.689, 6.841, 17.846], [1.54, 3.352, 21.642], [1.54, 10.354, 21.641], [7.904, 5.102, 21.926], [2.649, 1.238, 15.758], [2.652, 1.603, 21.93], [9.044, 6.925, 19.311], [8.139, 8.66, 19.896], [7.902, 8.602, 21.926], [4.187, 10.13, 19.32], [2.787, 5.056, 19.825], [0.653, 0.285, 18.578], [4.068, 10.353, 21.446], [5.316, 6.851, 23.03], [6.789, 6.851, 21.639], [4.069, 6.854, 21.445], [10.433, 5.406, 19.218], [1.653, 7.563, 15.567], [1.211, 8.602, 23.453], [3.232, 1.59, 19.675], [2.587, 6.619, 17.786], [9.384, 3.484, 19.368], [8.464, 1.61, 19.606], [3.883, 4.501, 14.779], [1.211, 1.601, 23.454], [10.279, 8.259, 18.534], [6.461, 5.1, 23.452], [5.61, 10.569, 17.974], [3.077, 10.402, 17.666], [9.437, 10.53, 13.568], [6.525, 10.051, 15.69], [8.701, 5.021, 14.814], [10.129, 6.882, 15.205], [5.301, 1.917, 15.793], [0.713, 3.042, 18.807], [9.541, 3.391, 15.796], [6.334, 4.328, 16.05], [5.24, 6.495, 17.333], [2.99, 3.483, 17.701], [0.71, 3.108, 11.571], [3.669, 6.671, 15.591], [7.015, 1.62, 17.343], [7.984, 5.025, 19.768], [8.515, 3.658, 17.508], [5.715, 3.884, 11.184], [1.542, 8.783, 17.416], [7.551, 10.159, 11.781], [0.984, 0.889, 14.522], [5.36, 3.469, 14.714], [3.978, 10.466, 13.807], [8.38, 1.874, 15.574]]}, "run_times": ["melt and quench of 2 cells with the learned potential PET-MAD, 64 runs (166 atoms): 3,038 to 5,411 s each on 4 vCPUs (AMD EPYC).", "r²SCAN relaxation, 128 runs (166 atoms): 117 to 782 s each on 16 vCPUs (AMD EPYC, Intel Xeon).", "HSE06 single point, 4 runs (166 atoms): 373 to 841 s each on 16 vCPUs (AMD EPYC, Intel Xeon)."]}